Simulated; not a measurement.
{"formula": "Rb2Cu2CdCl6", "space_group": "C2/m", "property": "spin–orbit splittings at the band edges", "method": {"name": "r²SCAN with spin–orbit coupling", "program": "dft", "known_error": "In our tests on 11 semiconductors with no atom heavier than tellurium, r²SCAN's split-off energies were typically 5% under the measured ones (in Carrier and Wei, arXiv:cond-mat/0403409), while its gaps are usually too narrow, and its spin splittings have had only one test against measurement (Sakano et al., arXiv:1205.3005)."}, "notes": ["The bands, and so the gap, were made self-consistent with spin–orbit coupling, with no atom moved.", "The crystal has an inversion, which with time reversal keeps every level twofold, so no band's spins are split.", "The remaining notes are on the crystal's structure and ground state.", "r²SCAN binds monovalent Cu in halides too weakly against divalent Cu and the metal, by 0.3 to 0.5 eV for each Cu atom in our tests against measurement. So it makes the real CuCl, CuBr and CuI unstable, and halides with less Cu too stable.", "r²SCAN+rVV10 puts Cu's and Ag's filled d levels too high, so such a compound's gap is typically 1 to 2 eV too narrow, and can close."], "caution": "Some of these results are doubtful; see the notes after them.", "values": {"r²SCAN_gap_without_the_coupling_eV": 1.42, "r²SCAN_gap_with_the_coupling_eV": 1.4, "valence_top_at": "Γ", "conduction_bottom_at": "Γ", "valence_spin_splitting_meV": 0, "valence_spin_splitting_coefficient_α_eV_Å": 0, "conduction_spin_splitting_meV": 0, "conduction_spin_splitting_coefficient_α_eV_Å": 0}, "structure": {"cell": {"a": 12.63, "b": 7.227, "c": 7.291, "beta": 120.7}, "sites": [["Rb", "4i", 0.2335, 0, 0.7119], ["Cu", "4i", 0.4433, 0, 0.2923], ["Cd", "2a", 0, 0, 0], ["Cl", "4i", 0.2428, 0, 0.1732], ["Cl", "8j", 0.0406, 0.2441, 0.2919]], "relaxed_in": "r²SCAN+rVV10", "starting_structure": "a calculated one from the Alexandria database"}, "ground_state": {"method": "r²SCAN+rVV10", "program": "dft", "energy_above_hull_meV_per_atom": 44, "magnetic_order": "none"}, "notes_on_the_results": {"notes": ["Without the coupling, the valence edge at Γ has three levels within 271 meV. With it, the second pair of levels there lies 150 meV lower than the first, and the third 318 meV lower. The closest fit to one threefold level has a split-off energy of 159 meV. That doesn't count as a value, since without the coupling another level lies only 97 meV beyond them, and may be among those pairs.", "Without the coupling, the conduction edge isn't a threefold level that lies clear of the other bands, so it gets no split-off energy."]}, "run_times": {"this_property": ["r²SCAN single point, 2 runs (11 atoms): 15 s (48 k-points) and 25 s (5×5×5 k-mesh) on 4 vCPUs (Intel Xeon).", "r²SCAN single point with band energies (11 atoms, 48 k-points, bands at 84 k-points): 15 s on 16 vCPUs (Intel Xeon).", "r²SCAN single point with band energies (11 atoms, 48 k-points, bands at 5 k-points): 21 s on 4 vCPUs (Intel Xeon).", "r²SCAN+SOC single point with band energies (11 atoms, 48 k-points, with a search for the band edges over many further k-points): 25 s on 16 vCPUs (Intel Xeon).", "Together these used 15 vCPU-minutes."]}}